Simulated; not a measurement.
{"formula": "HfFe4Sb", "space_group": "F-43m", "property": "optical response and colour of a metal", "method": {"name": "r²SCAN", "program": "dft", "known_error": "In our tests on 21 metals, its reflectance near 633 nm missed the measured one by 4 percentage points in the median, but by 19 to 28 in copper, TiN and AuAl₂, and in an earlier test by 38 in VN."}, "notes": ["The spectrum is that of independent particles, without local fields or spin–orbit coupling. The free electrons' damping isn't calculated, but taken as 0.1 eV. The transitions between bands are smeared by 0.1 eV, and their lifetimes, which would smooth peaks and dips, are left out.", "A reflectance is a flat surface's at normal incidence, and the colour is that of its mirror reflection in daylight. They and ε are means over polarisations. The film is free-standing and has that mean ε, and the sunlight is AM1.5G. The sphere is far smaller than the wavelength, and a value for a range is a mean over photon energy.", "These are the figures of the magnetic order that is given, and can change much with that order. The plasma energy and colour can be far off if the moments are false.", "The lowest plasmon is taken as the first energy at which ε₁ rises through zero with an ε₂ under 2, or under 5 if that zero is sharp. The strongest peak of energy loss can lie far higher. Over 8 eV ε₁ often grazes zero, so the plasmon can be many eV wide, and another zero could have counted. Its energy hasn't been tested against measurement.", "The remaining notes are on the crystal's structure and ground state.", "r²SCAN puts the magnetic metals Cr, Fe and Co too low in energy beside many of their compounds, so one that has been made can seem unstable, most of all where that element is among its competing phases.", "r²SCAN can give a metal moments that are too large, or that the real one lacks, and can choose the wrong order."], "values": {"unscreened_plasma_energy_of_free_electrons_eV": 1.56, "lowest_plasmon_eV": 18.46, "interband_onset_eV": null, "reflectance_percent": {"450 nm": 55, "550 nm": 60, "633 nm": 56, "650 nm": 57}, "permittivity_at_633_nm": {"ε1": 5.9, "ε2": 28}, "interband_ε2": {"0.5 eV": 35, "0.75 eV": 35, "1 eV": 50, "1.25 eV": 49, "1.5 eV": 40, "2 eV": 29, "3 eV": 18, "5 eV": 8.8}, "colour_CIELAB": {"L*": 81, "a*": -2, "b*": 3, "C*": 4}, "sunlight_absorbed_by_an_opaque_piece_percent": 41, "daylight_through_a_10_nm_film_percent": 15, "absorption_of_a_small_sphere_in_water_um2_per_um3": {"400 to 700 nm": 11, "700 to 1350 nm": 3.1}, "mean_interband_ε2_from_800_to_2500_nm": 43}, "structure": {"cell": {"a": 7.039}, "sites": [["Hf", "4a", 0, 0, 0], ["Fe", "16e", 0.6257, 0.6257, 0.6257], ["Sb", "4c", 0.25, 0.25, 0.25]], "relaxed_in": "r²SCAN", "starting_structure": "a calculated one from the Alexandria database"}, "ground_state": {"method": "r²SCAN", "program": "dft", "energy_above_hull_meV_per_atom": 85, "magnetic_order": "ferrimagnetic"}, "notes_on_the_results": {"notes": ["The mean ε₁ first rises through zero at 0.14 eV, but with an ε₂ of 115 that is too damped to count as a plasmon. The lowest zero that is sharp, or has little loss, is the plasmon at 18.46 eV.", "Up to 8 eV, the mean ε₂ of the transitions between bands has a local peak of 51 at 1.1 eV. It is already over 1 at 0.3 eV, the lowest energy that is looked at, so no onset is given. A clear window, in which it stays under 1 just above the plasmon, is looked for only where the plasmon lies under 5 eV.", "The absorption of a small sphere of it in water has no strong, clear peak between 0.5 and 5 eV, but rises to 59 μm² per μm³ by 5 eV. The sphere's plasmon needs ε₁ near −3.5 and a small ε₂."]}, "run_times": {"this_property": ["r²SCAN single point with independent-particle optics (6 atoms, 1,024 k-points, 111 bands, k·p interpolation between the k-points, spin-polarised): 2.1 min on 4 vCPUs (Intel Xeon)."]}}